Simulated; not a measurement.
{"formula": "BiFe(AsO4)2", "space_group": "I-4m2", "property": "electric field gradients and quadrupole couplings", "method": {"name": "r²SCAN+U (U = 2.5 eV on Fe)", "program": "dft", "known_error": "In our tests on 74 crystals, none a known magnet or with a U, 83 quadrupole couplings lay typically 10% from the measured ones, but small ones can be far off, and in four salts with nearly degenerate d orbitals Fe's Mössbauer splittings were mostly 1.6 to 3 times too large."}, "notes": ["The gradients are for atoms at rest. Vzz is the tensor's principal value of largest size. A coupling is the size of eQVzz/h, for the isotope's tabulated quadrupole moment Q (Stone, IAEA, INDC(NDS)-0833, 2021, and for Bi arXiv:2503.19488). A site's number counts its element's sites in the structure's order. The gradients are calculated with harder PAW data than usual, which can change the gradients at elements other than Bi by about a tenth.", "Spin–orbit coupling is left out, which can move the gradients at and beside Bi. In our tests it moved some heavy elements' by next to nothing, and Bi's in Bi₂Se₃ by over half.", "The gradients are those of the magnetic state, whose order, uneven filling of the orbitals or slight distortion can give a site a gradient or an asymmetry that the structure's symmetry forbids. Where it makes a site's atoms differ, the largest is given. An NQR line leaves out the hyperfine field of that order, which would split it.", "The remaining notes are on the crystal's structure and ground state.", "In our tests on oxides, the gap in r²SCAN with a U missed measured ones by 0.5 eV on average, and was about as often too wide as too narrow.", "r²SCAN+U can choose the wrong magnetic order, or give one to a crystal that really has none."], "structure": {"cell": {"a": 7.011, "c": 6.182}, "sites": [["Bi", "2a", 0, 0, 0], ["Fe", "2c", 0, 0.5, 0.25], ["As", "2b", 0, 0, 0.5], ["As", "2d", 0, 0.5, 0.75], ["O", "8i", 0.1908, 0, 0.6696], ["O", "8i", 0.3272, 0, 0.0596]], "relaxed_in": "r²SCAN+U (U = 2.5 eV on Fe)", "starting_structure": "a calculated one from the Alexandria database"}, "values": {"sites": {"Bi": {"Vzz_1e21_V_per_m2": -5.76, "asymmetry": 0.0, "Vzz_axis": "along c", "isotope": "209Bi", "quadrupole_coupling_size_MHz": 58.8, "highest_NQR_line_MHz": 9.8}, "Fe": {"Vzz_1e21_V_per_m2": -3.69, "asymmetry": 0.01}, "As1": {"Vzz_1e21_V_per_m2": -0.63, "asymmetry": 0.02, "isotope": "75As", "quadrupole_coupling_size_MHz": 4.77, "highest_NQR_line_MHz": 2.38}, "As2": {"Vzz_1e21_V_per_m2": -7.37, "asymmetry": 0.0, "isotope": "75As", "quadrupole_coupling_size_MHz": 55.4, "highest_NQR_line_MHz": 27.7}, "O1": {"Vzz_1e21_V_per_m2": 13.8, "asymmetry": 0.32, "isotope": "17O", "quadrupole_coupling_size_MHz": 8.54, "highest_NQR_line_MHz": 2.51}, "O2": {"Vzz_1e21_V_per_m2": 12.4, "asymmetry": 0.48, "isotope": "17O", "quadrupole_coupling_size_MHz": 7.69, "highest_NQR_line_MHz": 2.21}}}, "ground_state": {"method": "r²SCAN+U", "program": "dft", "energy_above_hull_meV_per_atom": 133, "magnetic_order": "antiferromagnetic"}, "notes_on_the_results": {"notes": ["By Löwdin's projections, Bi's p orbital along the axis of Vzz holds 0.48 electrons, and the two across it 0.47 each on average. These counts move charge from anions to cations, so they compare only between sites with like neighbours, and to about 0.03 electron. In our tests an imbalance of under 0.2 electron followed the gradient poorly."]}, "run_times": {"this_property": ["r²SCAN+U single point with electric field gradients (24 atoms, 128 k-points, spin-polarised, 800 eV cutoff): 45 s on 16 vCPUs (AMD EPYC).", "r²SCAN+U single point (24 atoms, 128 k-points, spin-polarised): 57 s on 16 vCPUs (AMD EPYC).", "Together these used 27 vCPU-minutes."]}}